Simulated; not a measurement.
{"formula": "MgH2", "space_group": "Pbcn", "property": "relaxed structure and formation energy", "method": {"name": "r²SCAN", "program": "dft", "known_error": "On compounds other than oxides and halides in our tests, it missed measured formation enthalpies by 0.06 eV per atom and volumes by 1.6% on average. Its competing phases and elements may have used any of our builds. Put on one zero, their energies agreed within 0.13 meV per atom in nine of ten, but about one magnetic run in fifty ended in another state."}, "notes": ["A learned potential took the relaxation's first steps, and DFT finished it. No distortion of lower symmetry was looked for, except any that an order of spins or orbitals brings, so the crystal may be unstable against one.", "The hull is built from a list of measured and predicted phases of these elements, in the same method. Most of those were relaxed by a learned potential and then loosely by DFT, which in a few left the potential's cell as it was.", "The formation energy leaves out zero-point energy, which matters with so much hydrogen.", "The formation energy is relative to hcp Mg and H₂ molecules.", "The list of phases keeps few compounds that are far from stable, so others may well be bound, and the lowest mixture would then be lower.", "The gap in r²SCAN is typically 20 to 30% too narrow, by our tests."], "values": {"formation_energy_eV_per_atom": -0.263, "energy_above_hull_meV_per_atom": 0, "cohesive_energy_eV_per_atom": 2.39, "band_gap_eV": 4.29, "gap_is_direct": false, "least_direct_gap_eV": 4.43, "density_g_per_cm3": 1.48, "volume_Å3_per_atom": 9.88, "magnetic_order": "none", "dimensions_of_bonding": 3, "is_polar": false, "nearest_neighbours_Å": {"Mg–H": 1.91}, "neighbours": {"Mg": "6 H (2 at 1.91, 2 at 1.94 and 2 at 1.99 Å) [MgH₆ octahedron, angles 79 to 101°]", "H": "3 Mg (1 at 1.91, 1 at 1.94 and 1 at 1.99 Å)"}, "shortest_distances_of_other_pairs_Å": {"Mg–Mg": 3.04}, "lowest_mixture_of_other_formulas": [{"formula": "H2", "share_of_atoms": 0.667}, {"formula": "Mg", "share_of_atoms": 0.333}], "energy_above_that_mixture_meV_per_atom": -263}, "measured": ["The measured bulk modulus is 44 ± 2 GPa, at room temperature (quoted by Yartys et al., arXiv:2005.03410, 2020).", "Measured on MgH2 (P42/mnm): cohesive energy 658.3 kJ/mol (298.15 K, atomisation enthalpy at 298 K).", "Measured on MgH2 (P42/mnm): cohesive energy 2.27 eV per atom.", "Measured on MgH2 (P42/mnm): cohesive energy 658.3 kJ/mol (enthalpy of atomisation at 298 K).", "Measured on MgH2 (tetragonal, P42/mnm): density 1.45 g/cm³ (298 K).", "Measured on MgH2 (β, rutile, P42/mnm): density 1.42 g/cm³ (from unit cell).", "Measured on MgH2 (P42/mnm): formation enthalpy -76.1 kJ/mol, or -0.263 eV/atom (298 K).", "Measured on MgH2 (rutile type, P42/mnm): formation enthalpy -74.5 kJ/mol (298 K).", "Measured on MgH2 (P42/mnm): formation enthalpy -0.2602 eV/atom.", "Measured on MgH2 (P42/mnm): volume 10.27 Å³/atom (diffraction)."], "structure": {"cell": {"a": 4.474, "b": 5.402, "c": 4.903}, "sites": [["Mg", "4c", 0, 0.1658, 0.25], ["H", "8d", 0.2281, 0.1099, 0.5804]], "relaxed_in": "r²SCAN", "before_relaxation": {"source": "a calculated one from the Materials Project", "space_group": "Pbcn", "cell": {"a": 4.479, "b": 5.393, "c": 4.896}, "sites": [["Mg", "4c", 0, 0.1685, 0.25], ["H", "8d", 0.2277, 0.1089, 0.5802]]}}, "notes_on_the_results": {"notes": ["Through its 6 H, Mg shares edges with 2 Mg, and corners with 8 Mg (Mg–H–Mg 127 to 128°).", "Another structure of this formula, a measured one (COD 4124639) in space group P4_2/mnm, lies 2 meV per atom below the crystal, which counts as a tie, and its volume is about 2% larger.", "The relaxed crystal is itself among the listed phases, one from the Materials Project, and the Materials Project or the COD lists a sample in its space group.", "No moments survive from a start with parallel spins.", "The band gap is indirect, from Γ to a point near k = (0.35, 0, 0). The least direct gap lies at Γ. Here k is in the reciprocal axes of the conventional cell."]}, "run_times": {"relaxation_and_ground_state": ["r²SCAN single point, 2 runs (12 atoms): 5 s (300 k-points) and 10 s (96 k-points, spin-polarised) on 4 vCPUs (Intel Xeon).", "r²SCAN relaxation (12 atoms, 96 k-points, 5 steps): 4 s on 4 vCPUs (AMD EPYC 9R45).", "r²SCAN single point with band energies, 4 runs (12 atoms, 96 k-points): from 3 s (bands at 8 k-points) to 7 s (bands at 12 k-points) on 4 vCPUs, summing to 21 s.", "Together these used 2.7 vCPU-minutes."]}}